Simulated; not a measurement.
{"formula": "Ti4MoC5", "space_group": "R-3m", "property": "relaxed structure and formation energy", "method": {"name": "r²SCAN", "program": "dft", "known_error": "On alloys and other crystals with few anions or none in our tests, it missed measured formation enthalpies by 0.05 eV per atom and volumes by 1.5% on average. Its competing phases and elements may have used one too. Put on one zero, their energies agreed within 0.13 meV per atom in nine of ten, but about one magnetic run in fifty ended in another state."}, "notes": ["A learned potential took the relaxation's first steps, and DFT finished it. No distortion of lower symmetry was looked for, except any that an order of spins or orbitals brings, so the crystal may be unstable against one.", "The hull is built from a list of measured and predicted phases of these elements, in the same method. Most of those were relaxed by a learned potential and then loosely by DFT, which in a few left the potential's cell as it was.", "In our tests the cohesive energies of 22 transition metals missed by 0.4 eV per atom on average, and a compound carries its elements' errors in proportion.", "The states at the Fermi level are averaged over about 0.1 eV.", "A label such as Ti1 counts that element's sites, in the structure's order.", "The formation energy is relative to ω-Ti (lower in r²SCAN than its usual form), bcc Mo and graphite.", "Our list of phases has no other structure of this formula, so none was compared."], "values": {"formation_energy_eV_per_atom": -0.8, "energy_above_hull_meV_per_atom": 48, "cohesive_energy_eV_per_atom": 7.04, "band_gap_eV": 0.0, "states_at_fermi_level_per_eV_per_atom": 0.21, "unenhanced_sommerfeld_coefficient_mJ_per_K2_per_mol_of_atoms": 0.5, "density_g_per_cm3": 5.68, "volume_Å3_per_atom": 10.15, "magnetic_order": "none", "dimensions_of_bonding": 3, "is_polar": false, "nearest_neighbours_Å": {"Ti–C": 2.15, "Mo–C": 2.17}, "neighbours": {"Ti1": "6 C (3 at 2.16 and 3 at 2.17 Å) and 12 Ti (3 at 3.05 and 9 at 3.06 Å) [TiC₆ octahedron]", "Ti2": "6 C (3 at 2.15 and 3 at 2.17 Å), 9 Ti at 3.06 Å and 3 Mo at 3.08 Å [TiC₆ octahedron]", "Mo": "6 C at 2.17 Å, 6 Mo at 3.06 Å and 6 Ti at 3.08 Å [MoC₆ octahedron]", "C1": "6 Ti at 2.16 Å", "C2": "6 Ti (3 at 2.15 and 3 at 2.17 Å)", "C3": "3 Mo at 2.17 Å and 3 Ti at 2.17 Å"}, "lowest_mixture_of_other_formulas": [{"formula": "Ti2MoC3", "space_group": "P6_3/mmc", "share_of_atoms": 0.6, "formation_energy_eV_per_atom": -0.761, "structure_is_from": "our own calculations"}, {"formula": "TiC", "space_group": "Fm-3m", "share_of_atoms": 0.4, "formation_energy_eV_per_atom": -0.98, "structure_is_from": "the Materials Project"}], "energy_above_that_mixture_meV_per_atom": 48}, "structure": {"cell": {"a": 3.056, "c": 37.658}, "sites": [["Ti", "6c", 0, 0, 0.1997], ["Ti", "6c", 0, 0, 0.4005], ["Mo", "3a", 0, 0, 0], ["C", "3b", 0, 0, 0.5], ["C", "6c", 0, 0, 0.0999], ["C", "6c", 0, 0, 0.2998]], "relaxed_in": "r²SCAN", "before_relaxation": {"source": "a calculated one, made by putting other elements into a structure from the Materials Project or the Crystallography Open Database and relaxing it with the learned potential PET-OMat", "space_group": "R-3m", "cell": {"a": 3.067, "c": 37.604}, "sites": [["Ti", "6c", 0, 0, 0.1998], ["Ti", "6c", 0, 0, 0.4004], ["Mo", "3a", 0, 0, 0], ["C", "3b", 0, 0, 0.5], ["C", "6c", 0, 0, 0.0999], ["C", "6c", 0, 0, 0.2998]]}}, "notes_on_the_results": {"notes": ["No lower state came from starting with parallel or opposed spins.", "Its electrons could fill whole bands, but these overlap the next by at least 1.34 eV."]}, "run_times": {"relaxation_and_ground_state": ["r²SCAN single point, 9 runs (10 atoms): from 6 s (361 k-points, light settings) to 12 s (1,024 k-points) on 4 vCPUs (AMD EPYC), summing to 75 s.", "r²SCAN single point, 3 runs (20 atoms, spin-polarised, light settings): from 7 s (169 k-points) to 14 s (200 k-points) on 16 vCPUs (AMD EPYC), summing to 35 s.", "r²SCAN relaxation (10 atoms, 400 k-points, 6 steps): 7 s on 16 vCPUs (AMD EPYC).", "r²SCAN single point with band energies (10 atoms, 578 k-points, bands at 228 k-points): 9 s on 16 vCPUs (AMD EPYC).", "Together these used 19 vCPU-minutes."]}}